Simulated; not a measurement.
{"formula": "CsSrTaS4", "space_group": "P2_1/m", "property": "effective masses", "method": {"name": "r²SCAN+rVV10 without spin–orbit coupling or phonons, as the bare bands' conductivity masses, averaged over each edge's carriers at 300 K", "program": "The DFT code and BoltzTraP2 26.3.1", "known_error": "In our tests against HSE06 with spin–orbit coupling, r²SCAN's mean masses were 8% off for the electrons of 12 semiconductors and 13% off for the holes of nine, which were mostly too light."}, "notes": ["A carrier's mass is the harmonic mean over directions.", "The distance to the next band is the least at one k-point, among the states within 0.1 eV of the edge.", "Coordinates of k are in the reciprocal axes of the conventional cell.", "The remaining notes are on the crystal's structure and ground state.", "The gap in r²SCAN+rVV10 is typically 20 to 30% too narrow, by our tests."], "values": {"electron_mass_mₑ": 1.5, "electron_masses_by_direction_mₑ": {"along b": 0.74, "at 12° from c": 2.0, "at 12° from the normal to the bc plane": 4.3}, "electron_density_of_states_mass_mₑ": 2.1, "effective_density_of_conduction_states_at_300_K_per_cm3": 7.4e+19, "conduction_bottom_at": "Γ", "distance_to_the_next_conduction_band_eV": 0.24, "hole_mass_mₑ": 1.5, "hole_masses_by_direction_mₑ": {"along b": 0.57, "along a": 4.0, "normal to the ab plane": 20}, "hole_density_of_states_mass_mₑ": 3.6, "effective_density_of_valence_states_at_300_K_per_cm3": 1.7e+20, "valence_top_at": "near k = (0.32, 0, 0.27)", "distance_to_the_next_valence_band_eV": 0.01}, "structure": {"cell": {"a": 6.946, "b": 6.957, "c": 9.456, "beta": 108.3}, "sites": [["Cs", "2e", 0.2199, 0.25, 0.4344], ["Sr", "2e", 0.2697, 0.25, 0.9524], ["Ta", "2e", 0.7094, 0.25, 0.823], ["S", "2e", 0.9052, 0.25, 0.0643], ["S", "2e", 0.9062, 0.25, 0.6713], ["S", "4f", 0.5038, 0.006, 0.2172]], "relaxed_in": "r²SCAN+rVV10", "starting_structure": "a calculated one from the Alexandria database"}, "ground_state": {"method": "r²SCAN+rVV10", "program": "dft", "energy_above_hull_meV_per_atom": 0, "magnetic_order": "none"}, "run_times": {"this_property": ["r²SCAN+rVV10 single point with band energies, 5 runs (14 atoms, 24 k-points): from 8 s (bands at 42 k-points) to 23 s (bands at 320 k-points) on 16 vCPUs, summing to 79 s.", "r²SCAN+rVV10 single point with band energies, 2 runs (14 atoms, 24 k-points): 15 s (bands at 1 k-point) and 17 s (bands at 5 k-points) on 4 vCPUs (Intel Xeon).", "BoltzTraP2, band interpolation and Boltzmann transport (14 atoms, 8 bands, 479 irreducible k-points): 31 s on 4 vCPUs (AMD EPYC).", "Together these used 25 vCPU-minutes."]}}